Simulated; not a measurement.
{"formula": "C9H11Br2NO5", "space_group": "P-1", "property": "spin–orbit splittings at the band edges", "method": {"name": "r²SCAN with spin–orbit coupling", "program": "dft", "known_error": "In our tests on 11 semiconductors with no atom heavier than tellurium, r²SCAN's split-off energies were typically 5% under the measured ones (in Carrier and Wei, arXiv:cond-mat/0403409), while its gaps are usually too narrow, and its spin splittings have had only one test against measurement (Sakano et al., arXiv:1205.3005)."}, "notes": ["The bands, and so the gap, were made self-consistent with spin–orbit coupling, with no atom moved.", "The crystal has an inversion, which with time reversal keeps every level twofold, so no band's spins are split.", "Coordinates of k are in the reciprocal axes of the conventional cell.", "The remaining notes are on the crystal's structure and ground state.", "In a crystal of molecules, the gap in r²SCAN+rVV10 was typically 35 to 45% narrower than by G₀W₀ in our tests."], "values": {"r²SCAN_gap_without_the_coupling_eV": 3.03, "r²SCAN_gap_with_the_coupling_eV": 3.02, "valence_top_at": "near k = (0.37, 0.04, 0.46)", "conduction_bottom_at": "zone-boundary point k = (0.5, 0.5, 0.5)", "valence_spin_splitting_meV": 0, "valence_spin_splitting_coefficient_α_eV_Å": 0, "conduction_spin_splitting_meV": 0, "conduction_spin_splitting_coefficient_α_eV_Å": 0}, "structure": {"cell": {"a": 6.574, "b": 7.571, "c": 12.126, "alpha": 87.52, "beta": 81.21, "gamma": 69.87}, "sites": [["C", "2i", 0.0001, 0.2851, 0.1742], ["C", "2i", 0.1123, 0.4549, 0.682], ["C", "2i", 0.1503, 0.5164, 0.7957], ["C", "2i", 0.1973, 0.2412, 0.6825], ["C", "2i", 0.2011, 0.0747, 0.0292], ["C", "2i", 0.2907, 0.4956, 0.5981], ["C", "2i", 0.3974, 0.4903, 0.7744], ["C", "2i", 0.4483, 0.1905, 0.6729], ["C", "2i", 0.4788, 0.3865, 0.6626], ["H", "2i", 0.0564, 0.48, 0.3327], ["H", "2i", 0.1214, 0.426, 0.8646], ["H", "2i", 0.1306, 0.1782, 0.755], ["H", "2i", 0.1428, 0.962, 0.0622], ["H", "2i", 0.2225, 0.0759, 0.9386], ["H", "2i", 0.2673, 0.6448, 0.5891], ["H", "2i", 0.3075, 0.433, 0.5164], ["H", "2i", 0.3548, 0.0588, 0.0583], ["H", "2i", 0.3238, 0.9836, 0.2458], ["H", "2i", 0.3552, 0.6227, 0.3719], ["H", "2i", 0.4675, 0.8881, 0.4041], ["O", "2i", 0.0431, 0.2562, 0.065], ["O", "2i", 0.0748, 0.1688, 0.2431], ["O", "2i", 0.2746, 0.6629, 0.1556], ["O", "2i", 0.4253, 0.3654, 0.9561], ["O", "2i", 0.4815, 0.9142, 0.2329], ["N", "2i", 0.4738, 0.6131, 0.1329], ["Br", "2i", 0.1138, 0.1407, 0.5555], ["Br", "2i", 0.455, 0.7301, 0.7665]], "relaxed_in": "r²SCAN+rVV10", "starting_structure": "a measured one from the Crystallography Open Database"}, "ground_state": {"method": "r²SCAN+rVV10", "program": "dft", "energy_above_hull_meV_per_atom": 372, "magnetic_order": "none"}, "notes_on_the_results": {"notes": ["Without the coupling, neither edge is a threefold level that lies clear of the other bands, so no split-off energy is given."]}, "run_times": {"this_property": ["r²SCAN single point, 2 runs (56 atoms): 7 s (18 k-points) and 17 s (80 k-points) on 16 vCPUs (AMD EPYC).", "r²SCAN single point with band energies, 3 runs (56 atoms, 18 k-points): from 12 s (bands at 30 k-points) to 27 s (bands at 111 k-points) on 16 vCPUs (AMD EPYC), summing to 58 s.", "r²SCAN+SOC single point with band energies (56 atoms, 18 k-points, with a search for the band edges over many further k-points): 24 s on 16 vCPUs (AMD EPYC).", "Together these used 28 vCPU-minutes."]}}